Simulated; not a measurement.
{"formula": "Ca2Ge3O8", "space_group": "C2/m", "property": "point defect", "of": {"defect": "Sb on Ge's site", "site": ["Ge", "4h", 0, 0.2642, 0.5]}, "method": {"name": "DD-RSH-CAM supercell at one k-point, with the atoms held where r²SCAN left them after a search in PBEsol, and corrected for its size", "program": "VASP 6.6.1, with our DFT code for the band gap and the permittivities, and pydefect 0.10.1 for the correction", "known_error": "Seventeen donors' levels were 0.19 eV from measured ones on average, but the six deeper than 0.1 eV were 0.4 off and the worst 1.7."}, "notes": ["Charges from +1 to −1 were calculated, in a supercell of 78 atoms whose images lie 9.8 Å apart. There, at one mean-value k-point, away from Γ, VASP relaxed twelve defect structures with PBEsol, and then, with r²SCAN, the best at each charge that the defect held. A relaxation stops, often at its first step in the second functional, once it is predicted to gain under 4 meV more in the first or 8 meV in the second, and that gain is counted. One that runs out of steps may have up to 50 meV left. The size correction (after Kumagai and Oba) uses a static permittivity of 8.2 to 12.4 by axis. Of two sites it is on the one that is lowest at a charge of +1, by 0.13 eV in PBEsol. Its other charges were started only there, and on another site its levels may differ.", "VASP then ran DD-RSH-CAM on four of the defect's structures and on the perfect cell, with the atoms held. Those are the states that were stable in r²SCAN or might become so, and the hybrid hasn't tested any other charge. The valence-band top is the perfect cell's highest level, moved by r²SCAN's step from its k-point to the true top, and the gap of 6.9 eV is DD-RSH-CAM's by our DFT code. DD-RSH-CAM's share of exact exchange falls from 100% at short range to 29% at long range, which is the inverse of the crystal's electronic permittivity, and is half way between at 0.3 Å.", "Only the nearest neighbours are listed, so longer bonds may be left out.", "In our tests on nine oxides of Zn, Cd or main-group metals, DD-RSH-CAM's gap was always wider than the measured one, by 0.7 eV on average. So this gap may be too wide, and levels may lie nearer one edge or both than is given.", "The remaining notes are on the crystal's structure and ground state.", "The gap in r²SCAN is typically 20 to 30% too narrow, by our tests."], "caution": "Some of these results are doubtful; see the notes after them.", "values": {"host_band_gap_eV": 6.86, "stable_charges": [1, -1], "transition_levels": [{"charges": "+1/-1", "above_valence_band_eV": 5.67, "below_conduction_band_eV": 1.2}]}, "structure": {"cell": {"a": 11.143, "b": 5.88, "c": 4.92, "beta": 110.17}, "sites": [["Ca", "4i", 0.2771, 0, 0.8354], ["Ge", "2a", 0, 0, 0], ["Ge", "4h", 0, 0.2642, 0.5], ["O", "4i", 0.0972, 0, 0.4031], ["O", "4i", 0.3948, 0, 0.5387], ["O", "8j", 0.0983, 0.2205, 0.8899]], "relaxed_in": "r²SCAN", "starting_structure": "a calculated one from the Open Quantum Materials Database"}, "ground_state": {"method": "r²SCAN", "program": "our DFT code", "energy_above_hull_meV_per_atom": 18, "magnetic_order": "none"}, "notes_on_the_results": {"notes": ["As the Fermi level rises through the gap, the defect's charge goes from +1 to −1. (+1/−1) lies 5.67 eV above the valence-band top and 1.20 eV below the conduction-band bottom. It takes more than one electron at once (negative U), and there the charge 0 lies 0.53 eV higher.", "Counting from the valence-band top, the study from r²SCAN's energies, in HSE06's gap of 5.1 eV, has (+1/0) at 3.88 eV; (0/−1) unsettled at 4.33 eV. That puts (+1/0) 1.18 eV below HSE06's conduction-band bottom. That study's energy at a charge of 0 isn't plain r²SCAN's, whose self-interaction tends to spread a carrier. The trapped electron's energy is taken from its orbital, as calculated in the same structure without that carrier. Not all of that study's levels are settled.", "At a charge of +1, it has 6 O at 1.95 to 2.06 Å, where Ge had 6 O at 1.87 to 2.04 Å. At a charge of −1, it has 5 O at 2.04 to 2.38 Å, where Ge had 6 O at 1.87 to 2.04 Å (of which 1 O is now 2.53 Å away), and lies 0.4 Å off the site.", "At a charge of −1, DD-RSH-CAM leaves a force of 1.2 eV/Å, net of any in the perfect cell, on an atom, so that state might gain up to some tenths of an eV by relaxing. With self-interaction taken out, the study in r²SCAN traps an electron 1.18 eV from the conduction-band bottom, at a charge of 0. Methods can differ by half an eV or more on such a carrier, even on one structure."]}, "run_times": {"this_property": ["Our DFT code, r²SCAN DFPT permittivity and Born charges with their ground state (13 atoms, 60 k-points, further k-points of its own for the field's response): 11 s on 16 vCPUs (AMD EPYC).", "Our DFT code, RPA@r²SCAN dielectric matrix at one q-point with its ground state (13 atoms, 4 k-points, 631 empty bands, 150 eV screening cutoff): 8 s on 16 vCPUs (AMD EPYC).", "Our DFT code, DD-RSH-CAM single point (13 atoms, 32 k-points): 1.7 min on 16 vCPUs (AMD EPYC 7R43).", "Our DFT code, DD-RSH-CAM's screened stand-in single point with band energies (13 atoms, 32 k-points, bands at 4 k-points): 63 s on 16 vCPUs (AMD EPYC).", "Our DFT code, r²SCAN single point (13 atoms, 60 k-points): 5 s on 4 vCPUs (Intel Xeon).", "Our DFT code, HSE06 single point with band energies (13 atoms, 32 k-points, bands at 4 k-points): 42 s on 16 vCPUs (AMD EPYC).", "Our DFT code, r²SCAN single point with band energies (13 atoms, 135 k-points, bands at 4 k-points): 11 s on 4 vCPUs (AMD EPYC).", "Our DFT code, r²SCAN DFPT Γ-point phonons, permittivity and Born charges with their ground state (13 atoms, 60 k-points, further k-points of its own for the field's response): 46 s on 4 vCPUs (Intel Xeon 6975P-C).", "pydefect, finite-size charge corrections, 19 runs: 2 to 4 s each on 4 vCPUs (AMD EPYC), summing to 56 s.", "Its runs, timed or not, include those on the perfect crystal, and the semilocal search for the defect's structures."]}}